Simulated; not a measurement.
{"formula": "In2Sn2S5", "space_group": "C2/m", "property": "electric field gradients and quadrupole couplings", "method": {"name": "r²SCAN+rVV10", "program": "dft", "known_error": "In our tests on 74 crystals, 83 quadrupole couplings of various elements lay typically 10% from the measured ones, and within 25% four times in five, though small ones can be far off."}, "notes": ["The gradients are for atoms at rest. Vzz is the tensor's principal value of largest size. A coupling is the size of eQVzz/h, for the isotope's tabulated quadrupole moment Q (Stone, IAEA, INDC(NDS)-0833, 2021). A site's number counts its element's sites in the structure's order.", "Spin–orbit coupling is left out, which can move the gradients at and beside In and Sn. In our tests it moved some heavy elements' by next to nothing, and Bi's in Bi₂Se₃ by over half."], "caution": "Some of these results are doubtful; see the notes after them.", "structure": {"cell": {"a": 17.061, "b": 4.065, "c": 6.538, "beta": 96.12}, "sites": [["In", "4i", 0.1412, 0, 0.8843], ["Sn", "4i", 0.441, 0, 0.672], ["S", "2a", 0, 0, 0], ["S", "4i", 0.1431, 0, 0.516], ["S", "4i", 0.3213, 0, 0.9053]], "relaxed_in": "r²SCAN+rVV10", "starting_structure": "a calculated one from the Alexandria database"}, "values": {"sites": {"In": {"Vzz_1e21_V_per_m2": 13.2, "asymmetry": 0.72, "Vzz_axis": "along a", "isotope": "115In", "quadrupole_coupling_size_MHz": 246, "highest_NQR_line_MHz": 39.2}, "Sn": {"Vzz_1e21_V_per_m2": -7.95, "asymmetry": 0.09}, "S1": {"Vzz_1e21_V_per_m2": 7.08, "asymmetry": 0.6, "isotope": "33S", "quadrupole_coupling_size_MHz": 11.9, "highest_NQR_line_MHz": 6.29}, "S2": {"Vzz_1e21_V_per_m2": 9.44, "asymmetry": 0.84, "isotope": "33S", "quadrupole_coupling_size_MHz": 15.8, "highest_NQR_line_MHz": 8.8}, "S3": {"Vzz_1e21_V_per_m2": -4.7, "asymmetry": 0.82, "isotope": "33S", "quadrupole_coupling_size_MHz": 7.88, "highest_NQR_line_MHz": 4.36}}}, "ground_state": {"method": "r²SCAN+rVV10", "program": "dft", "energy_above_hull_meV_per_atom": 85, "magnetic_order": "none"}, "notes_on_the_results": {"notes": ["By Löwdin's projections, In's p orbital along the axis of Vzz holds 0.48 electrons, and the two across it 0.52 each on average. These counts move charge from anions to cations, so they compare only between sites with like neighbours, and to about 0.03 electron. In our tests an imbalance of under 0.2 electron followed the gradient poorly.", "Where the asymmetry is near 1, Vzz's sign and axis say little.", "The remaining notes are on the crystal's structure and ground state.", "In r²SCAN+rVV10, a gap as narrow as this crystal's is often half the real one, or less."]}, "run_times": {"this_property": ["r²SCAN+rVV10 single point with electric field gradients (9 atoms, 200 k-points): 8 s on 16 vCPUs (AMD EPYC).", "r²SCAN+rVV10 single point (9 atoms, 200 k-points): 9 s on 16 vCPUs (AMD EPYC).", "Together these used 4.5 vCPU-minutes."]}}